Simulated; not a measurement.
{"formula": "Pb2NiWO6", "space_group": "Fm-3m", "property": "lattice thermal conductivity", "of": {"temperature_K": 300}, "method": {"name": "harmonic phonons by finite displacements in r²SCAN+U", "program": "Our DFT code for the forces and phonopy 4.13 for the interpolation, with our own scripts for the force constants and sums", "known_error": "In our tests of r²SCAN, 11 of 136 crystals with a measured structure had an imaginary mode, and in 7 crystals whose lowest mode was at 20i to 73i cm⁻¹, VASP's lay within 9 cm⁻¹ of it."}, "notes": ["Its magnetic state has less symmetry than its space group, as has any distortion that comes with it, which can split modes, and where it makes two kinds of one named point, the softer is listed.", "The vibrations are calculated without spin–orbit coupling, which can shift them with such heavy atoms.", "The remaining notes are on the crystal's structure and ground state.", "In our tests on oxides of divalent Mn or Ni, the gap in r²SCAN with a U was mostly too narrow, by up to 1.8 eV.", "With spin–orbit coupling a gap in r²SCAN+U is usually too narrow, so it needn't be nearer the real one than the gap without.", "r²SCAN+U can choose the wrong magnetic order, or give one to a crystal that really has none."], "caution": "Some of these results are doubtful; see the notes after them.", "values": {"conductivity_W_per_m_K": null}, "structure": {"cell": {"a": 7.954}, "sites": [["Pb", "8c", 0.25, 0.25, 0.25], ["Ni", "4a", 0, 0, 0], ["W", "4b", 0.5, 0.5, 0.5], ["O", "24e", 0.2587, 0, 0]], "relaxed_in": "r²SCAN+U (U = 2.4 eV on Ni and 3 eV on W)", "starting_structure": "a calculated one from the Materials Cloud three-dimensional crystals database, as copied in the data set Massive Atomic Diversity"}, "ground_state": {"method": "r²SCAN+U", "program": "our DFT code", "energy_above_hull_meV_per_atom": 39, "magnetic_order": "antiferromagnetic"}, "notes_on_the_results": {"notes": ["No conductivity was calculated, since the Boltzmann equation needs every phonon to be real.", "There are imaginary modes at 4 of the 4 wavevectors that were calculated. The lowest calculated mode is 130i cm⁻¹ at Γ. It has 100% of its kinetic energy on O. O moves furthest. So the crystal would distort at 0 K, unless zero-point motion prevents it. Heat can make such a structure stable, which harmonic phonons can't show."]}, "run_times": {"this_property": ["Our DFT code, r²SCAN+U single point (20 atoms, 64 k-points, spin-polarised): 27 s on 4 vCPUs (AMD EPYC).", "Our DFT code, r²SCAN+U single point, 34 runs (spin-polarised): from 20 s (20 atoms, 64 k-points) to 58 s (40 atoms, 32 k-points) on 16 vCPUs (AMD EPYC), summing to 21 min.", "Our DFT code, PBEsol+U single point, 2 runs (20 atoms, spin-polarised): 14 s (32 k-points) and 18 s (196 k-points) on 4 vCPUs (AMD EPYC).", "Our DFT code, PBEsol+U relaxation (20 atoms, 32 k-points, spin-polarised, 5 steps): 21 s on 4 vCPUs (AMD EPYC).", "Our DFT code, PBEsol+U single point with band energies, 2 runs (20 atoms, 196 k-points, spin-polarised): 14 s (bands at 47 k-points) and 17 s (bands at 35 k-points) on 16 vCPUs (AMD EPYC).", "Our DFT code, PBEsol+U DFPT permittivity and Born charges with their ground state (20 atoms, 64 k-points, further k-points of its own for the field's response, spin-polarised): 61 s on 16 vCPUs (AMD EPYC).", "phonopy, phonon spectrum and thermal properties from given force constants (10 atoms): 6 s on 4 vCPUs (AMD EPYC).", "phonopy, phonon density of states from given force constants (10 atoms): 3 s on 4 vCPUs (AMD EPYC).", "Together these used 6.2 vCPU-hours."]}}